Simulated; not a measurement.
{"formula": "K2VBr4Cl2", "space_group": "C2/m", "property": "magnetic ground state among collinear orders", "method": {"name": "r²SCAN+U+rVV10 (U = 1 eV on V)", "program": "dft", "known_error": "On oxides and halides with a U in our tests, it told rightly whether a magnet has a net moment or is an antiferromagnet in 158 of 184, missed measured ordered moments by 0.3 μB on average, and gave an order to 10 of 11 that really have none. Its competing phases and elements may have used any of our builds. Put on one zero, their energies agreed within 0.13 meV per atom in nine of ten, but about one magnetic run in fifty ended in another state."}, "notes": ["The moments are spins alone, and a site's is that within a sphere whose radius is about 0.4 of its atom's shortest bond.", "In our tests on five chlorides and bromides, the gap in r²SCAN with a U was up to 1.5 eV too narrow.", "A U can give moments to a compound with one d electron that really has none, as it does the metal SrVO₃, and VO₂, whose ions really pair."], "caution": "Some of these results are doubtful; see the notes after them.", "structure": {"cell": {"a": 11.828, "b": 7.376, "c": 7.457, "beta": 129.54}, "sites": [["K", "4i", 0.249, 0, 0.7729], ["V", "2a", 0, 0, 0], ["Br", "8j", 0.0245, 0.2405, 0.2621], ["Cl", "4i", 0.2448, 0, 0.2089]], "relaxed_in": "r²SCAN+U+rVV10 (U = 1 eV on V)", "starting_structure": "a calculated one, made by putting other elements into a structure from the Materials Project or the Crystallography Open Database and relaxing it with the learned potential PET-OMat"}, "values": {"magnetic_order": "antiferromagnetic", "kind_of_order_is_decided_in_this_method": false, "net_moment_μB_per_formula_unit": 0.0, "site_moments_μB": {"V": [0.98, -0.98], "Cl": [0.04, -0.04]}, "list_of_orders": [{"order": "the ground state's order (spins opposed in half of the V–V pairs at 6.93 Å, half at 6.97 Å and all at 7.46 Å)", "energy_meV_per_magnetic_atom": -1.0}, {"order": "spins opposed in half of the V–V pairs at 6.93 Å, half at 6.97 Å and none at 7.46 Å", "energy_meV_per_magnetic_atom": -0.6}, {"order": "spins opposed in none of the V–V pairs at 6.93 Å, all at 6.97 Å and all at 7.46 Å", "energy_meV_per_magnetic_atom": -0.4}, {"order": "spins opposed in all of the V–V pairs at 6.93 Å, none at 6.97 Å and all at 7.46 Å", "energy_meV_per_magnetic_atom": -0.4}, {"order": "parallel spins", "energy_meV_per_magnetic_atom": 0}]}, "ground_state": {"method": "r²SCAN+U+rVV10", "program": "dft", "energy_above_hull_meV_per_atom": 7}, "notes_on_the_results": {"notes": ["By their coarse meshes of k-points, the list's energies can be several meV off.", "The magnetic order is undecided, since the lowest states are too close to rank with confidence. One of them has a net moment of 1.0 μB per formula unit, and the values are for another. Spins are opposed in half of the V–V pairs at 6.93 Å and in half at 6.97 Å. The spins form alternating (1 1 −1) layers, 5.2 Å apart. With its spins parallel, the net moment is 1.00 μB per formula unit, which counts the spin outside the spheres too.", "This is the lowest state found from seven collinear starts. The list's distances and energies, per V, are from rougher runs with fewer k-points, on the structure relaxed from parallel spins. With the full k-points, and relaxed only where that promised a gain, this state lies 1.0 meV per V below parallel spins. Relaxing this order promised next to no gain, so its structure is the one to which the parallel start relaxed. In the rougher runs, an opposed order at +0.1 meV per V has a gap in r²SCAN+U+rVV10 that is 0.16 eV wider than parallel spins'. The list leaves out further states, from +0.1 up.", "The electrons with a U may settle in several states, and this is the lowest that a search found in this cell."]}}